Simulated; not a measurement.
{"material": "HfSe₃ on phosphorene", "family": "stacked monolayers of unlike semiconductors", "design": {"first": "phosphorene", "second": "HfSe3"}, "what": "The band offsets of one monolayer on another. The barrier for an electron is the second sheet's conduction edge less the first's, and for a hole the first's valence edge less the second's. Where a sheet's two faces are of different elements, the one named last faces the other sheet. A polar sheet's free structure may be given either way up. No sheet's stability was tested. Structures are Cartesian, in Å.", "method": "Each free sheet is relaxed in r²SCAN+rVV10 within its structure type, after a rough relaxation in PBEsol. Its band edges against the vacuum are HSE06's, with r²SCAN's shift by spin–orbit coupling. A slightly strained common cell, relaxed in r²SCAN+rVV10, adds the dipole that joining makes. It stands for a twisted or incommensurate stack, on which the spacing and binding depend. The sheets' mixing of states and screening of each other are left out, as are excitons, and an alloy is one ordered cell. All is in VASP, without spin polarisation.", "check_against_measurements": {"summary": "No barrier for electrons was scored against a measurement in this family. Five between dichalcogenides of Mo, W or Pt were missed by 0.07 eV on average (Baranowski 2017, Li 2021, Catanzaro 2023, Zhao 2024, Zhang 2025). The one that was found for another sheet, from MoS₂ into BN, is converted from two measurements for holes that disagree (Xing 2020, Huberich 2026), and the calculation is 1.3 eV under their mean. The barrier for holes failed its check, mostly through doubtful measurements that it missed by up to 2.8 eV, as from WSe₂ into SnS₂ (Zribi 2019). It was 0.4 to 0.5 eV too small into BN from three dichalcogenides (Ulstrup 2019, Sushko 2020, Magorrian 2022), and 0.4 too large from MoSe₂ into PbI₂ (Xiao 2020). From WS₂ into GaS it is 0.97 eV, against 0.58 for stoichiometric GaS and 0.92 for a sulphur-poor film (Lu 2021). The least change below is a guess from those misses. No binding energy was checked.", "properties": {"barrier for electrons": {"bar": "unchecked", "least_change_taken_as_resolved": "0.6 eV"}}, "failed": {"barrier for holes": "an error in a change of 1.12 eV, against a bar of 0.35 and 1.07 for predicting no change, mostly through three doubtful measurements among nine"}}, "caution": "Some of these results are doubtful; see the notes after them.", "first": {"name": "phosphorene", "formula": "P", "structure_type": "puckered, like black phosphorus", "edges_against_the_facing_vacuum_eV": {"r2SCAN": {"valence": -5.189, "conduction": -4.121}, "HSE06": {"valence": -5.442, "conduction": -3.887}, "HSE06_with_spin_orbit_shift": {"valence": -5.441, "conduction": -3.887}}, "edges_in_this_cell's_zone": ["0.09 Å⁻¹ from Γ", "Γ"], "gap_eV": 1.554, "least_direct_gap_eV": 1.555, "vacuum_rise_from_far_to_facing_side_eV": 0.0, "before_relaxing": {"symbols": ["P", "P", "P", "P"], "cell": [[3.2956, 0.0, 0.0], [0.0, 4.5368, 0.0], [0.0, 0.0, 16.0972]], "positions": [[0.0, 0.362944, 9.0972], [1.6478, 1.905456, 9.0972], [1.6478, 2.631344, 7.0], [0.0, -0.362944, 7.0]]}, "relaxed": {"symbols": ["P", "P", "P", "P"], "cell": [[3.280529, 0.0, 0.0], [0.0, 4.582374, 0.0], [0.0, 0.0, 16.082284]], "positions": [[0.0, 0.414175, 9.082284], [1.640265, 1.877012, 9.082284], [1.640265, 2.705361, 7.0], [0.0, 4.168199, 7.0]]}}, "second": {"name": "HfSe3", "formula": "HfSe3", "structure_type": "chains of trigonal prisms, like ZrSe₃", "edges_against_the_facing_vacuum_eV": {"r2SCAN": {"valence": -5.581, "conduction": -4.835}, "HSE06": {"valence": -5.812, "conduction": -4.623}, "HSE06_with_spin_orbit_shift": {"valence": -5.667, "conduction": -4.614}}, "edges_in_this_cell's_zone": ["Γ", "0.60 Å⁻¹ from Γ"], "gap_eV": 1.053, "least_direct_gap_eV": 1.245, "vacuum_rise_from_far_to_facing_side_eV": 0.0, "before_relaxing": {"symbols": ["Se", "Hf", "Se", "Se", "Hf", "Se", "Se", "Se"], "cell": [[3.7495, 0.0, 0.0], [0.0, 5.448172, 0.0], [0.0, 0.0, 20.192354]], "positions": [[2.812125, 4.730988, 7.0], [0.937375, 3.537263, 8.615598], [2.812125, 2.343537, 7.0], [2.812125, 3.537263, 10.597301], [2.812125, 0.813177, 11.576756], [0.937375, 0.813177, 9.595053], [0.937375, 5.067623, 13.192354], [0.937375, 2.006902, 13.192354]]}, "relaxed": {"symbols": ["Se", "Hf", "Se", "Se", "Hf", "Se", "Se", "Se"], "cell": [[3.722391, 0.0, 0.0], [0.0, 5.417273, 0.0], [0.0, 0.0, 20.156427]], "positions": [[2.791793, 4.696473, 7.0], [0.930598, 3.517202, 8.612925], [2.791793, 2.337931, 7.0], [2.791793, 3.517202, 10.576239], [2.791793, 0.808565, 11.543501], [0.930598, 0.808565, 9.580187], [0.930598, 5.046568, 13.156427], [0.930598, 1.987836, 13.156427]]}}, "alignment": "type II, with electrons in HfSe₃ and holes in phosphorene, 0.73 eV apart", "barriers_from_first_into_second_eV": {"electron": -0.825, "hole": 0.324}, "stack": {"principal_strains": [[-0.0005, -0.0117], [0.0121, 0.0005]], "spacing_A": 3.53, "rigid_binding_meV_per_A2": 17.51, "rise_of_second_sheet_by_the_dipole_eV": -0.098, "before_relaxing": {"symbols": ["P", "P", "P", "P", "P", "P", "P", "P", "P", "P", "P", "P", "P", "P", "P", "P", "P", "P", "P", "P", "P", "P", "P", "P", "P", "P", "P", "P", "P", "P", "P", "P", "P", "P", "P", "P", "P", "P", "P", "P", "P", "P", "P", "P", "Se", "Hf", "Se", "Se", "Hf", "Se", "Se", "Se", "Se", "Hf", "Se", "Se", "Hf", "Se", "Se", "Se", "Se", "Hf", "Se", "Se", "Hf", "Se", "Se", "Se", "Se", "Hf", "Se", "Se", "Hf", "Se", "Se", "Se", "Se", "Hf", "Se", "Se", "Hf", "Se", "Se", "Se", "Se", "Hf", "Se", "Se", "Hf", "Se", "Se", "Se", "Se", "Hf", "Se", "Se", "Hf", "Se", "Se", "Se", "Se", "Hf", "Se", "Se", "Hf", "Se", "Se", "Se"], "cell": [[10.84533, 0.0, 0.0], [-0.072693, 15.061862, 0.0], [0.0, 0.0, 25.586711]], "positions": [[9.656522, 5.105762, 9.082284], [7.551152, 4.47906, 9.082284], [7.198283, 3.736503, 7.0], [8.057339, 1.740539, 7.0], [7.704469, 0.997981, 9.082284], [5.5991, 0.371279, 9.082284], [5.173537, 14.690584, 7.0], [6.032593, 12.694621, 7.0], [8.644149, 10.582803, 9.082284], [6.538779, 9.956101, 9.082284], [6.18591, 9.213543, 7.0], [7.044966, 7.21758, 7.0], [6.692096, 6.475022, 9.082284], [4.586727, 5.84832, 9.082284], [4.233857, 5.105763, 7.0], [5.092914, 3.1098, 7.0], [4.740043, 2.367241, 9.082284], [2.634674, 1.74054, 9.082284], [2.281804, 0.997982, 7.0], [3.068167, 14.063881, 7.0], [5.679723, 11.952063, 9.082284], [3.574354, 11.325361, 9.082284], [3.221484, 10.582804, 7.0], [4.080541, 8.58684, 7.0], [3.72767, 7.844282, 9.082284], [1.622301, 7.21758, 9.082284], [1.269431, 6.475023, 7.0], [2.128488, 4.47906, 7.0], [1.775618, 3.736501, 9.082284], [10.515578, 3.1098, 9.082284], [10.162709, 2.367242, 7.0], [0.176435, 0.371279, 7.0], [10.596202, 14.690583, 9.082284], [8.490832, 14.063881, 9.082284], [8.137962, 13.321324, 7.0], [8.997019, 11.325361, 7.0], [2.715297, 13.321323, 9.082284], [0.609928, 12.694621, 9.082284], [0.257058, 11.952064, 7.0], [1.116115, 9.956101, 7.0], [0.763245, 9.213542, 9.082284], [9.503205, 8.586841, 9.082284], [9.150335, 7.844283, 7.0], [10.009392, 5.84832, 7.0], [4.970258, 8.642298, 18.586711], [3.780726, 10.52503, 16.973786], [2.609368, 8.642298, 18.586711], [3.789813, 8.642298, 15.010472], [1.07848, 8.642298, 14.04321], [1.069393, 10.52503, 16.006524], [5.311614, 10.52503, 12.430284], [2.249838, 10.52503, 12.430284], [10.392923, 8.642298, 18.586711], [9.203391, 10.52503, 16.973786], [8.032033, 8.642298, 18.586711], [9.212478, 8.642298, 15.010472], [6.501145, 8.642298, 14.04321], [6.492058, 10.52503, 16.006524], [10.734279, 10.52503, 12.430284], [7.672503, 10.52503, 12.430284], [4.988431, 4.876832, 18.586711], [3.798899, 6.759565, 16.973786], [2.627541, 4.876832, 18.586711], [3.807986, 4.876832, 15.010472], [1.096653, 4.876832, 14.04321], [1.087566, 6.759565, 16.006524], [5.329788, 6.759565, 12.430284], [2.268011, 6.759565, 12.430284], [10.411096, 4.876832, 18.586711], [9.221565, 6.759565, 16.973786], [8.050206, 4.876832, 18.586711], [9.230651, 4.876832, 15.010472], [6.519318, 4.876832, 14.04321], [6.510232, 6.759565, 16.006524], [10.752453, 6.759565, 12.430284], [7.690676, 6.759565, 12.430284], [5.006604, 1.111367, 18.586711], [3.817073, 2.994099, 16.973786], [2.645715, 1.111367, 18.586711], [3.82616, 1.111367, 15.010472], [1.114826, 1.111367, 14.04321], [1.10574, 2.994099, 16.006524], [5.347961, 2.994099, 12.430284], [2.286185, 2.994099, 12.430284], [10.429269, 1.111367, 18.586711], [9.239738, 2.994099, 16.973786], [8.06838, 1.111367, 18.586711], [9.248825, 1.111367, 15.010472], [6.537492, 1.111367, 14.04321], [6.528405, 2.994099, 16.006524], [10.770626, 2.994099, 12.430284], [7.70885, 2.994099, 12.430284], [4.952084, 12.407763, 18.586711], [3.762553, 14.290496, 16.973786], [2.591195, 12.407763, 18.586711], [3.771639, 12.407763, 15.010472], [1.060306, 12.407763, 14.04321], [1.05122, 14.290496, 16.006524], [5.293441, 14.290496, 12.430284], [2.231664, 14.290496, 12.430284], [10.374749, 12.407763, 18.586711], [9.185218, 14.290496, 16.973786], [8.01386, 12.407763, 18.586711], [9.194305, 12.407763, 15.010472], [6.482971, 12.407763, 14.04321], [6.473885, 14.290496, 16.006524], [10.716106, 14.290496, 12.430284], [7.65433, 14.290496, 12.430284]]}, "relaxed": {"symbols": ["P", "P", "P", "P", "P", "P", "P", "P", "P", "P", "P", "P", "P", "P", "P", "P", "P", "P", "P", "P", "P", "P", "P", "P", "P", "P", "P", "P", "P", "P", "P", "P", "P", "P", "P", "P", "P", "P", "P", "P", "P", "P", "P", "P", "Se", "Hf", "Se", "Se", "Hf", "Se", "Se", "Se", "Se", "Hf", "Se", "Se", "Hf", "Se", "Se", "Se", "Se", "Hf", "Se", "Se", "Hf", "Se", "Se", "Se", "Se", "Hf", "Se", "Se", "Hf", "Se", "Se", "Se", "Se", "Hf", "Se", "Se", "Hf", "Se", "Se", "Se", "Se", "Hf", "Se", "Se", "Hf", "Se", "Se", "Se", "Se", "Hf", "Se", "Se", "Hf", "Se", "Se", "Se", "Se", "Hf", "Se", "Se", "Hf", "Se", "Se", "Se"], "cell": [[10.84533, 0.0, 0.0], [-0.072693, 15.061862, 0.0], [0.0, 0.0, 25.767469]], "positions": [[9.651498, 5.111123, 9.110629], [7.548395, 4.471872, 9.104576], [7.192275, 3.742922, 7.012319], [8.059936, 1.732949, 7.016433], [7.702193, 1.006351, 9.11147], [5.600118, 0.363242, 9.099544], [5.17185, 14.696054, 7.009006], [6.03777, 12.685706, 7.018183], [8.643215, 10.597171, 9.099965], [6.543627, 9.942747, 9.100418], [6.181674, 9.224742, 7.008475], [7.045889, 7.20989, 7.005155], [6.687546, 6.488322, 9.095808], [4.587453, 5.833514, 9.108823], [4.228782, 5.114116, 7.01249], [5.093044, 3.100984, 7.003802], [4.736154, 2.377579, 9.094177], [2.634787, 1.728908, 9.107516], [2.278945, 1.007255, 7.012535], [3.071294, 14.05651, 7.007596], [5.681904, 11.961471, 9.111957], [3.579654, 11.314422, 9.103111], [3.219741, 10.589814, 7.01171], [4.084216, 8.576442, 7.017644], [3.723069, 7.852842, 9.113363], [1.622333, 7.205445, 9.09354], [1.264597, 6.481036, 7.003747], [2.130026, 4.467058, 7.008569], [1.76944, 3.74899, 9.102451], [10.514543, 3.094569, 9.092963], [10.158521, 2.373961, 7.0], [0.178756, 0.361882, 7.000607], [10.596267, 14.706198, 9.094301], [8.497554, 14.048798, 9.097674], [8.137474, 13.329257, 7.005232], [9.003186, 11.315596, 7.006608], [2.718883, 13.328844, 9.100195], [0.615533, 12.686657, 9.114518], [0.255244, 11.962038, 7.01923], [1.119054, 9.950089, 7.014178], [0.761739, 9.220549, 9.105295], [9.503917, 8.578033, 9.115625], [9.146092, 7.849862, 7.020124], [10.011572, 5.838445, 7.017449], [4.967763, 8.645445, 18.767411], [3.781436, 10.525472, 17.164554], [2.613803, 8.640724, 18.765848], [3.78921, 8.641798, 15.208214], [1.077137, 8.643505, 14.231396], [1.069626, 10.526022, 16.190145], [5.311611, 10.521114, 12.632084], [2.242422, 10.523648, 12.624509], [10.390233, 8.645421, 18.767426], [9.204242, 10.525483, 17.164464], [8.036286, 8.640856, 18.765864], [9.212195, 8.641526, 15.208233], [6.501302, 8.641102, 14.23721], [6.491995, 10.526569, 16.189722], [10.73427, 10.524908, 12.625474], [7.66629, 10.527091, 12.637159], [4.986053, 4.880147, 18.767368], [3.799911, 6.760026, 17.164503], [2.631816, 4.875376, 18.765883], [3.808238, 4.87589, 15.208638], [1.096937, 4.8793, 14.236841], [1.087913, 6.761686, 16.190399], [5.335971, 6.760871, 12.630874], [2.268641, 6.758223, 12.636361], [10.408832, 4.879993, 18.767368], [9.222577, 6.760029, 17.164556], [8.054608, 4.87543, 18.765859], [9.230845, 4.876042, 15.208362], [6.522935, 4.874511, 14.233862], [6.511004, 6.760416, 16.190341], [10.759442, 6.762624, 12.622135], [7.690889, 6.759812, 12.632545], [5.004046, 1.114516, 18.767429], [3.818095, 2.994768, 17.165124], [2.65003, 1.109758, 18.765994], [3.825891, 1.110603, 15.208778], [1.114397, 1.110702, 14.239401], [1.107618, 2.995879, 16.191189], [5.34969, 2.99918, 12.639001], [2.286885, 2.995736, 12.639874], [10.426869, 1.114601, 18.767469], [9.24078, 2.994738, 17.164974], [8.072843, 1.109759, 18.765989], [9.24815, 1.110694, 15.209047], [6.535279, 1.113316, 14.23488], [6.530149, 2.995719, 16.191668], [10.77203, 2.994545, 12.645242], [7.70921, 2.990043, 12.631031], [4.949634, 12.410828, 18.767341], [3.763502, 14.290934, 17.164908], [2.59547, 12.406221, 18.765921], [3.770592, 12.407317, 15.208511], [1.060449, 12.405643, 14.234611], [1.052251, 14.291246, 16.191111], [5.291104, 14.283824, 12.635803], [2.22454, 14.297646, 12.632282], [10.372262, 12.410911, 18.767329], [9.186118, 14.290922, 17.165149], [8.018036, 12.405965, 18.765889], [9.193571, 12.40732, 15.208714], [6.479939, 12.410864, 14.236942], [6.474825, 14.292217, 16.191405], [10.712355, 14.282004, 12.644827], [7.647948, 14.296855, 12.635041]]}}, "notes_on_the_results": {"warnings": ["One barrier is too near zero for this method to settle the type of alignment."]}, "run_times": ["r²SCAN+rVV10 relaxation of a free sheet in VASP, on 10×7 k-points (4 atoms): 327 s on 16 vCPUs (Intel Xeon).", "r²SCAN and HSE06 bands of a free sheet in VASP, on 14×10 k-points (4 atoms): 232 s on 16 vCPUs (AMD EPYC).", "r²SCAN bands of a free sheet with spin–orbit coupling in VASP, on 42×30 k-points (4 atoms): 852 s on 16 vCPUs (AMD EPYC).", "r²SCAN+rVV10 relaxation of a free sheet in VASP, on 9×6 k-points (8 atoms): 1,278 s on 16 vCPUs (Intel Xeon).", "r²SCAN and HSE06 bands of a free sheet in VASP, on 12×10 k-points (8 atoms): 581 s on 60 vCPUs (AMD EPYC).", "r²SCAN bands of a free sheet with spin–orbit coupling in VASP, on 12×10 k-points (8 atoms): 486 s on 60 vCPUs (Intel Xeon).", "r²SCAN+rVV10 search for the stack's spacing in VASP, on 2×2 k-points (108 atoms): 3,720 s on 60 vCPUs (AMD EPYC).", "r²SCAN+rVV10 relaxation of the stack in VASP, on 2×2 k-points (108 atoms): 3,167 s on 60 vCPUs (AMD EPYC).", "r²SCAN+rVV10 energy and dipole of the stack in VASP, on 2×2 k-points (108 atoms): 1,400 s on 60 vCPUs (AMD EPYC).", "r²SCAN+rVV10 energy and dipole of the stack's lower sheet in VASP, on 2×2 k-points (44 atoms): 467 s on 60 vCPUs (AMD EPYC).", "r²SCAN+rVV10 energy and dipole of the stack's upper sheet in VASP, on 2×2 k-points (64 atoms): 3,291 s on 60 vCPUs (AMD EPYC)."]}